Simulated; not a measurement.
{"formula": "LaPdHg", "space_group": "P-62m", "property": "phonon-limited electrical resistivity", "method": {"name": "Harmonic phonons and their coupling to the electrons by linear response in PBEsol, with spin–orbit coupling, and then the Boltzmann equation, whose result our own script scales to the converged plasma energy", "program": "dft", "known_error": "In our tests on 16 heavy metals it gave 0.6 to 1.3 times the measured resistivities, and typically 0.85 times."}, "notes": ["The mesh of phonons stands for a supercell 12 Å wide. The electrons' smearing of 0.4 eV, with which the phonons were calculated, can hide a weak charge-density wave. For the sums over the Fermi surface, the phonons and their coupling were interpolated onto a much denser mesh.", "The resistivity that is given without an axis is the inverse of the conductivity's mean over directions, the mean free path is a mean too, and the plasma energy a root mean square.", "Spin fluctuations are left out, and if they are strong here they would add to the resistivity.", "In our tests on 19 superconductors, which were without spin–orbit coupling, λ in PBEsol missed the value inferred from experiment by a factor of 1.4 on average.", "It's in PBEsol since we don't run r²SCAN's linear response with spin–orbit coupling."], "caution": "Some of these results are doubtful; see the notes after them.", "structure": {"cell": {"a": 7.821, "c": 4.04}, "sites": [["La", "3f", 0.4013, 0, 0], ["Pd", "1a", 0, 0, 0], ["Pd", "2d", "1/3", "2/3", 0.5], ["Hg", "3g", 0.7413, 0, 0.5]], "relaxed_in": "r²SCAN", "starting_structure": "a calculated one from the Materials Project"}, "values": {"resistivity_300K_microohm_cm": 51, "resistivity_by_axis_300K_microohm_cm": {"a": 73, "c": 32}, "resistivity_rise_300K_percent_per_K": 0.34, "resistivity_77K_microohm_cm": 11, "resistivity_of_8nm_wire_along_best_of_three_axes_300K_microohm_cm": 40, "current_weighted_mean_free_path_300K_nm": 4.0, "drude_lifetime_300K_fs": 9.1, "electronic_thermal_conductivity_by_wiedemann_franz_300K_W_per_m_K": 14, "plasma_energy_eV": 3.2, "plasma_energy_by_axis_eV": {"a": 2.7, "c": 4.1}, "root_mean_square_fermi_speed_1e6_m_per_s": 0.36, "states_of_both_spins_at_fermi_level_per_eV_per_atom": 0.71, "electron_phonon_coupling_lambda": 0.46, "transport_electron_phonon_coupling": 0.46, "phonon_energy_below_which_half_of_the_transport_coupling_lies_meV": 9.6, "phonon_energy_below_which_half_of_the_resistivity_at_77K_lies_meV": 9.0}, "ground_state": {"method": "r²SCAN", "program": "dft", "energy_above_hull_meV_per_atom": 0, "magnetic_order": "none"}, "notes_on_the_results": {"notes": ["The values aren't for the structure given, but for the one to which it relaxes again in PBEsol without spin–orbit coupling, where its volume is 3.7% smaller.", "In μΩ cm, the resistivity is 1207 times the transport coupling, λ_tr, over the square of the plasma energy in eV, times 0.99 for how fully 300 K excites the phonons, and times 0.97 for the rest: the current favours the states that scatter least, and the bands change within kT of the Fermi level. The rise with temperature and the value at 77 K are by Ziman's formula, which at 77 K lay 10 to 80% above the full Boltzmann equation in our tests.", "The wire is a square one along c, the best of three directions at right angles, whose walls scatter every electron diffusely. Wires in other directions may differ: in our two tests on cubic metals, they gave up to 7% more in NiAl, and about twice as much in ReO₃.", "The mean free path isn't scaled to the converged plasma energy, and its convergence with the mesh for the Fermi surface wasn't checked. With an eighth of the points on the mesh for the Fermi surface, the resistivity comes out within 1%, and the wire's differs by under 1%. The full mesh's density of states is within 3% of the converged one. The phonons' own mesh wasn't refined. At q = (0, 0, 0.5) and q = (0.5, 0, 0.5) in the reciprocal axes of the cell that is given, where a distortion would double the primitive cell, the phonons are merely interpolated, so an instability there could be missed.", "The remaining notes are on the crystal's structure and ground state.", "Learned potentials relaxed some other structures of this formula and put them higher, and DFT didn't calculate them, so one may still be lower."]}, "run_times": {"this_property": ["PBEsol single point, 2 runs (9 atoms): 14 s (54 k-points) and 37 s (637 k-points) on 4 vCPUs.", "PBEsol relaxation (9 atoms, 225 k-points, 5 steps): 35 s on 4 vCPUs (Intel Xeon).", "PBEsol+SOC DFPT electron–phonon coupling with its ground state, Boltzmann resistivity and Eliashberg equations (9 atoms, 324 k-points, 12-point q-mesh, 6,144-point fine k- and q-mesh): 68 min on 60 vCPUs (Intel Xeon).", "Together these used 68 vCPU-hours."]}}